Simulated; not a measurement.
{"formula": "ScHBr2", "space_group": "P6_3/mmc", "property": "spin–orbit splittings at the band edges", "method": {"name": "r²SCAN with spin–orbit coupling", "program": "dft", "known_error": "In our tests on 11 semiconductors with no atom heavier than tellurium, r²SCAN's split-off energies were typically 5% under the measured ones (in Carrier and Wei, arXiv:cond-mat/0403409), while its gaps are usually too narrow, and its spin splittings have had only one test against measurement (Sakano et al., arXiv:1205.3005)."}, "notes": ["The bands, and so the gap, were made self-consistent with spin–orbit coupling, with no atom moved.", "The crystal has an inversion, which with time reversal keeps every level twofold, so no band's spins are split.", "Coordinates of k are in the reciprocal axes of the conventional cell.", "The remaining notes are on the crystal's structure and ground state.", "The gap of a halide in r²SCAN+rVV10 is typically 25 to 35% too narrow, by our tests."], "values": {"r²SCAN_gap_without_the_coupling_eV": 2.86, "r²SCAN_gap_with_the_coupling_eV": 2.83, "valence_top_at": "Γ", "conduction_bottom_at": "near k = (0.11, 0.11, 0)", "valence_spin_splitting_meV": 0, "valence_spin_splitting_coefficient_α_eV_Å": 0, "conduction_spin_splitting_meV": 0, "conduction_spin_splitting_coefficient_α_eV_Å": 0}, "structure": {"cell": {"a": 3.586, "c": 13.838}, "sites": [["Sc", "2b", 0, 0, 0.25], ["H", "2c", "1/3", "2/3", 0.25], ["Br", "4f", "1/3", "2/3", 0.6173]], "relaxed_in": "r²SCAN+rVV10", "starting_structure": "a calculated one from the Open Quantum Materials Database"}, "ground_state": {"method": "r²SCAN+rVV10", "program": "dft", "energy_above_hull_meV_per_atom": 0, "magnetic_order": "none"}, "notes_on_the_results": {"notes": ["Without the coupling, neither edge is a threefold level that lies clear of the other bands, so no split-off energy is given."]}, "run_times": {"this_property": ["r²SCAN single point, 2 runs (8 atoms): 7 s (98 k-points) and 9 s (363 k-points) on 4 vCPUs (Intel Xeon).", "r²SCAN single point with band energies, 2 runs (8 atoms, 98 k-points): 5 s (bands at 14 k-points) and 9 s (bands at 53 k-points) on 4 vCPUs (Intel Xeon).", "r²SCAN+SOC single point with band energies (8 atoms, 98 k-points, with a search for the band edges over many further k-points): 6 s on 16 vCPUs (Intel Xeon).", "Together these used 3.6 vCPU-minutes."]}}